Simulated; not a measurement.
{"formula": "Ba2LaAu6", "space_group": "P6/mmm", "property": "relaxed structure and formation energy", "method": {"name": "r²SCAN", "program": "dft", "known_error": "On alloys and other crystals with few anions or none in our tests, it missed measured formation enthalpies by 0.05 eV per atom and volumes by 1.5% on average. Its competing phases and elements may have used any of our builds. Put on one zero, their energies agreed within 0.13 meV per atom in nine of ten, but about one magnetic run in fifty ended in another state."}, "notes": ["A learned potential took the relaxation's first steps, and DFT finished it. No distortion of lower symmetry was looked for, except any that an order of spins or orbitals brings, so the crystal may be unstable against one.", "The values with spin–orbit coupling rest on a further run, with no atom moved. All the others leave it out.", "The hull is built from a list of measured and predicted phases of these elements, in the same method. Most of those were relaxed by a learned potential and then loosely by DFT, which in a few left the potential's cell as it was.", "In our tests the cohesive energies of 22 transition metals missed by 0.4 eV per atom on average, and a compound carries its elements' errors in proportion.", "The states at the Fermi level are averaged over about 0.1 eV.", "The formation energy is relative to bcc Ba, double hcp La and fcc Au.", "Our list of phases has no other structure of this formula, so none was compared."], "values": {"formation_energy_eV_per_atom": -0.801, "energy_above_hull_meV_per_atom": 42, "cohesive_energy_eV_per_atom": 3.97, "band_gap_eV": 0.0, "states_at_fermi_level_per_eV_per_atom": 0.59, "unenhanced_sommerfeld_coefficient_mJ_per_K2_per_mol_of_atoms": 1.39, "density_g_per_cm3": 11.03, "volume_Å3_per_atom": 26.69, "magnetic_order": "none", "formation_energy_with_spin_orbit_eV_per_atom": -0.793, "band_gap_with_spin_orbit_eV": 0.0, "states_at_fermi_level_with_spin_orbit_per_eV_per_atom": 0.58, "dimensions_of_bonding": 3, "is_polar": false, "nearest_neighbours_Å": {"Au–Au": 2.76, "La–Au": 3.4, "Ba–Au": 3.43}, "neighbours": {"Ba": "12 Au at 3.43 Å and 2 Ba at 3.96 Å", "La": "12 Au at 3.40 Å and 2 La at 3.96 Å", "Au": "3 Au (2 at 2.76 and 1 at 2.85 Å), 2 La at 3.40 Å and 4 Ba at 3.43 Å"}, "lowest_mixture_of_other_formulas": [{"formula": "BaLaAu4", "space_group": "P6/mmm", "share_of_atoms": 0.667, "formation_energy_eV_per_atom": -0.856, "structure_is_by_analogy": true}, {"formula": "BaAu2", "space_group": "P6/mmm", "share_of_atoms": 0.333, "formation_energy_eV_per_atom": -0.816, "structure_is_from": "the Materials Project"}], "energy_above_that_mixture_meV_per_atom": 42}, "structure": {"cell": {"a": 8.366, "c": 3.963}, "sites": [["Ba", "2c", "1/3", "2/3", 0], ["La", "1a", 0, 0, 0], ["Au", "6k", 0.3298, 0, 0.5]], "relaxed_in": "r²SCAN", "before_relaxation": {"source": "a guess, made by putting other elements into a known structure and scaling its cell", "space_group": "P6/mmm", "cell": {"a": 8.548, "c": 3.9}, "sites": [["Ba", "2c", "1/3", "2/3", 0], ["La", "1a", 0, 0, 0], ["Au", "6k", 0.3321, 0, 0.5]]}}, "notes_on_the_results": {"notes": ["No lower state came from starting with parallel or opposed spins."]}, "run_times": {"relaxation_and_ground_state": ["The learned potential PET-MAD, first guess at the structure, which DFT may not use (9 atoms): 12 s on 4 vCPUs (AMD EPYC).", "r²SCAN single point, 9 runs (9 atoms): from 10 s (250 k-points, light settings) to 30 s (225 k-points, spin-polarised, light settings) on 4 vCPUs, summing to 2.6 min.", "r²SCAN single point, 3 runs (18 atoms, spin-polarised, light settings): from 12 s (5×5×5 k-mesh) to 20 s (180 k-points) on 16 vCPUs (AMD EPYC), summing to 51 s.", "r²SCAN relaxation (9 atoms, 250 k-points, 4 steps): 8 s on 16 vCPUs (AMD EPYC).", "r²SCAN single point with band energies (9 atoms, 250 k-points, bands at 108 k-points): 11 s on 16 vCPUs (AMD EPYC).", "r²SCAN single point with density of states (9 atoms, 128 k-points, 1,024-point k-mesh for the density of states): 21 s on 4 vCPUs (AMD EPYC).", "r²SCAN+SOC single point with density of states (9 atoms, 128 k-points, 1,024-point k-mesh for the density of states): 26 s on 16 vCPUs (AMD EPYC).", "Together these used 38 vCPU-minutes."]}}